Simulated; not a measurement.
{"formula": "KCu4Se3", "space_group": "P4/mmm", "property": "electron–phonon coupling and superconductivity", "method": {"name": "Harmonic phonons and their coupling to the electrons by linear response in r²SCAN, without spin–orbit coupling, and then the isotropic Eliashberg equations, with an assumed μ* of 0.13, the conventional value (arXiv:cond-mat/9604124), which we take at the phonons' root mean square energy", "program": "dft", "known_error": "In our tests on 39 superconductors it gave 0.3 to 5.5 times the measured transition temperature, and typically 1.3 times, on 20 its λ was typically 1.5 times the value inferred from experiment, and a few metals that hardly superconduct, or don't, got transitions of up to 12 K."}, "notes": ["The mesh of phonons stands for a supercell 11 Å wide. The electrons' smearing of 0.4 eV, with which the phonons were calculated, can hide a weak charge-density wave. For the sums over the Fermi surface, the phonons and their coupling were interpolated onto a much denser mesh.", "A transition temperature of zero means that none was found down to 0.1 K."], "caution": "Some of these results are doubtful; see the notes after them.", "structure": {"cell": {"a": 3.975, "c": 9.829}, "sites": [["K", "1a", 0, 0, 0], ["Cu", "4i", 0, 0.5, 0.339], ["Se", "1b", 0, 0, 0.5], ["Se", "2h", 0.5, 0.5, 0.1996]], "relaxed_in": "r²SCAN", "starting_structure": "a measured one from the Crystallography Open Database"}, "values": {"electron_phonon_coupling_lambda": 0.31, "lambda_by_the_element_that_moves": {"K": 0.02, "Cu": 0.18, "Se": 0.12}, "three_lowest_branches_share_of_lambda_percent": 46, "most_strongly_coupled_share_of_the_zone_that_gives_half_of_lambda_percent": 40, "superconducting_temperature_K": 0.0, "superconducting_temperature_at_other_mu_star_K": {"0.10": 0, "0.16": 0}, "superconducting_temperature_anisotropic_K": 0.0, "sommerfeld_coefficient_with_phonon_enhancement_mJ_per_K2_per_mol_of_formula_units": 9.4, "states_of_both_spins_at_fermi_level_per_eV_per_atom": 0.38, "plasma_energy_eV": 2.3, "root_mean_square_fermi_speed_1e6_m_per_s": 0.32, "coupling_weighted_logarithmic_mean_phonon_energy_meV": 6.9, "coupling_weighted_root_mean_square_phonon_energy_meV": 10, "lambda_times_mean_square_phonon_energy_meV2": 35, "phonon_energy_below_which_half_of_lambda_lies_meV": 6.1, "highest_phonon_energy_meV": 26}, "ground_state": {"method": "r²SCAN", "program": "dft", "energy_above_hull_meV_per_atom": 13, "magnetic_order": "none"}, "notes_on_the_results": {"notes": ["With an eighth of the points on the mesh for the Fermi surface, λ comes out 1% higher. The full mesh's density of states is within 3% of the converged one. The phonons' own mesh wasn't refined. At q = (0, 0, 0.5), q = (0.5, 0, 0.5) and q = (0.5, 0.5, 0.5) in the reciprocal axes of the cell that is given, where a distortion would double the primitive cell, the phonons are merely interpolated, so an instability there could be missed."]}, "run_times": {"this_property": ["r²SCAN single point, 2 runs (8 atoms): 12 s (64 k-points) and 25 s (588 k-points) on 4 vCPUs (Intel Xeon).", "r²SCAN relaxation (8 atoms, 256 k-points, 2 steps): 20 s on 4 vCPUs (Intel Xeon).", "r²SCAN DFPT electron–phonon coupling with its ground state, Boltzmann resistivity and Eliashberg equations (8 atoms, 216 k-points, 8-point q-mesh, 4,096-point fine k- and q-mesh): 21 min on 60 vCPUs (AMD EPYC).", "Together these used 21 vCPU-hours."]}}